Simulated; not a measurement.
{"series": "A free film of non-polar orthorhombic (Pbcn) ZrO2 with (001) faces, 6 layers of cations thick, at its crystal's own lattice, with both faces ended alike", "what_changes": "the ending", "about": "These values are gathered from the members' own records, and the series may have further members that aren't given here. A pair of members is compared in the methods that have both. The methods disagree on it if two put it in opposite orders, each by more than any stated margin, and it's otherwise too close to tell if one is within that margin. Signs are counted likewise. A percentage is null where the mean size is within the margin. Agreement between methods doesn't show that they're right.", "quantities": [{"quantity": "the film's gap, in eV", "methods_and_checks": [{"for": ["bare"], "about": "Single points, in VASP unless another code is named, on r²SCAN+rVV10 structures that the learned potential PET-MAD searched, at 0 K with static nuclei. One-shot HSE06 is HSE06's energy and levels on r²SCAN+rVV10's orbitals, without self-consistency. The crystals' ionisation energies in HSE06, one-shot or self-consistent, against 9 from photoemission on oxides and GaN: 7% off on average (our mark is 10%), and 3 are too large in size; the changes between them are 71% off (mark 50%), and 24 of 27 go the right way. This missed our marks. A search with twice the effort, from another seed, found a lower form, by over 0.02 J/m², in 0 of 40 bare films that keep their phase. The largest gain was 0.00 J/m², or 0% of their mean surface energy. The records give the forms so found, but a film with no such start may have missed as much. One-shot gaps are wider than self-consistent ones by 10% in TiO2, 32% in CeO2, and within 5% of them in our other compounds that had both."}, {"for": ["1 × (H2O taken up) on each face", "2 × (H2O taken up) on each face"], "about": "Single points, in VASP unless another code is named, on r²SCAN+rVV10 structures that the learned potential PET-MAD searched, at 0 K with static nuclei. One-shot HSE06 is HSE06's energy and levels on r²SCAN+rVV10's orbitals, without self-consistency. The crystals' ionisation energies in HSE06, one-shot or self-consistent, against 9 from photoemission on oxides and GaN: 7% off on average (our mark is 10%), and 3 are too large in size; the changes between them are 71% off (mark 50%), and 24 of 27 go the right way. This missed our marks. A search with twice the effort, from another seed, found a lower form, by over 0.02 J/m², in 3 of 34 films with an ending or moved ions that keep their phase. The largest gain was 0.09 J/m², or 8% of their mean surface energy. The records give the forms so found, but a film with no such start may have missed as much. With hydrogen on the faces, the levels depend on which of several nearly tied arrangements is lowest. In 33 of our first 94 watered films with several forms, those within 0.1 eV of each other differed by over 0.5 eV in the vacuum's step, and by up to 1.9 eV, or 30% of an ionisation energy. One-shot gaps are wider than self-consistent ones by 10% in TiO2, 32% in CeO2, and within 5% of them in our other compounds that had both."}], "members": [{"member": "bare", "note": "It has left its phase, as it was cut. ZrO2's free Pbcn crystal isn't quite a minimum in r²SCAN+rVV10. ", "r²SCAN+rVV10": 3.97, "one-shot HSE06": 5.12, "HSE06": 5.02}, {"member": "1 × (H2O taken up) on each face", "note": "A film that we count as having left this phase is 0.21 J/m² lower in r²SCAN+rVV10. ZrO2's free Pbcn crystal isn't quite a minimum in r²SCAN+rVV10. Any faces with which it leaves its phase are passed over, so its faces needn't be those that it has at other thicknesses.", "r²SCAN+rVV10": 4.54, "one-shot HSE06": 5.73, "HSE06": 5.64}, {"member": "2 × (H2O taken up) on each face", "note": "A film that we count as having left this phase is 0.21 J/m² lower in r²SCAN+rVV10. ZrO2's free Pbcn crystal isn't quite a minimum in r²SCAN+rVV10. Any faces with which it leaves its phase are passed over, so its faces needn't be those that it has at other thicknesses.", "r²SCAN+rVV10": 4.9, "one-shot HSE06": 6.14, "HSE06": 6.05}], "agreement": {"margin": 0.05, "all methods": {"on_each_member's_sign": {"agree": 3, "disagree": 0}, "on_each_pair's_order": {"agree": 3, "disagree": 0}}, "one-shot HSE06 against r²SCAN+rVV10": {"on_each_member's_sign": {"agree": 3, "disagree": 0}, "on_each_pair's_order": {"agree": 3, "disagree": 0}, "mean_difference": 1.19, "mean_absolute_difference_as_percent_of_the_mean_size": 26.7, "mean_absolute_difference_in_changes_between_members_as_percent_of_their_mean_size": 9.7}, "HSE06 against r²SCAN+rVV10": {"on_each_member's_sign": {"agree": 3, "disagree": 0}, "on_each_pair's_order": {"agree": 3, "disagree": 0}, "mean_difference": 1.1, "mean_absolute_difference_as_percent_of_the_mean_size": 24.6, "mean_absolute_difference_in_changes_between_members_as_percent_of_their_mean_size": 10.8}}}, {"quantity": "the crystal's ionisation energy through the film's faces, as their mean, in eV", "methods_and_checks": [{"for": ["bare"], "about": "Single points, in VASP unless another code is named, on r²SCAN+rVV10 structures that the learned potential PET-MAD searched, at 0 K with static nuclei. One-shot HSE06 is HSE06's energy and levels on r²SCAN+rVV10's orbitals, without self-consistency. The crystals' ionisation energies in HSE06, one-shot or self-consistent, against 9 from photoemission on oxides and GaN: 7% off on average (our mark is 10%), and 3 are too large in size; the changes between them are 71% off (mark 50%), and 24 of 27 go the right way. This missed our marks. A search with twice the effort, from another seed, found a lower form, by over 0.02 J/m², in 0 of 40 bare films that keep their phase. The largest gain was 0.00 J/m², or 0% of their mean surface energy. The records give the forms so found, but a film with no such start may have missed as much. One-shot gaps are wider than self-consistent ones by 10% in TiO2, 32% in CeO2, and within 5% of them in our other compounds that had both."}, {"for": ["1 × (H2O taken up) on each face", "2 × (H2O taken up) on each face"], "about": "Single points, in VASP unless another code is named, on r²SCAN+rVV10 structures that the learned potential PET-MAD searched, at 0 K with static nuclei. One-shot HSE06 is HSE06's energy and levels on r²SCAN+rVV10's orbitals, without self-consistency. The crystals' ionisation energies in HSE06, one-shot or self-consistent, against 9 from photoemission on oxides and GaN: 7% off on average (our mark is 10%), and 3 are too large in size; the changes between them are 71% off (mark 50%), and 24 of 27 go the right way. This missed our marks. A search with twice the effort, from another seed, found a lower form, by over 0.02 J/m², in 3 of 34 films with an ending or moved ions that keep their phase. The largest gain was 0.09 J/m², or 8% of their mean surface energy. The records give the forms so found, but a film with no such start may have missed as much. With hydrogen on the faces, the levels depend on which of several nearly tied arrangements is lowest. In 33 of our first 94 watered films with several forms, those within 0.1 eV of each other differed by over 0.5 eV in the vacuum's step, and by up to 1.9 eV, or 30% of an ionisation energy. One-shot gaps are wider than self-consistent ones by 10% in TiO2, 32% in CeO2, and within 5% of them in our other compounds that had both."}], "members": [{"member": "bare", "note": "It has left its phase, as it was cut. ZrO2's free Pbcn crystal isn't quite a minimum in r²SCAN+rVV10. "}, {"member": "1 × (H2O taken up) on each face", "note": "A film that we count as having left this phase is 0.21 J/m² lower in r²SCAN+rVV10. ZrO2's free Pbcn crystal isn't quite a minimum in r²SCAN+rVV10. Any faces with which it leaves its phase are passed over, so its faces needn't be those that it has at other thicknesses.", "r²SCAN+rVV10": 6.49, "one-shot HSE06": 7.23, "HSE06": 7.25}, {"member": "2 × (H2O taken up) on each face", "note": "A film that we count as having left this phase is 0.21 J/m² lower in r²SCAN+rVV10. ZrO2's free Pbcn crystal isn't quite a minimum in r²SCAN+rVV10. Any faces with which it leaves its phase are passed over, so its faces needn't be those that it has at other thicknesses.", "r²SCAN+rVV10": 6.87, "one-shot HSE06": 7.61, "HSE06": 7.65}], "agreement": {"margin": 0.05, "all methods": {"on_each_member's_sign": {"agree": 2, "disagree": 0}, "on_each_pair's_order": {"agree": 1, "disagree": 0}}, "one-shot HSE06 against r²SCAN+rVV10": {"on_each_member's_sign": {"agree": 2, "disagree": 0}, "on_each_pair's_order": {"agree": 1, "disagree": 0}, "mean_difference": 0.74, "mean_absolute_difference_as_percent_of_the_mean_size": 11.1, "mean_absolute_difference_in_changes_between_members_as_percent_of_their_mean_size": 0.0}, "HSE06 against r²SCAN+rVV10": {"on_each_member's_sign": {"agree": 2, "disagree": 0}, "on_each_pair's_order": {"agree": 1, "disagree": 0}, "mean_difference": 0.77, "mean_absolute_difference_as_percent_of_the_mean_size": 11.5, "mean_absolute_difference_in_changes_between_members_as_percent_of_their_mean_size": 5.3}}}, {"quantity": "the mean surface stress, in N/m", "methods_and_checks": [{"for": ["bare"], "about": "Single points, in VASP unless another code is named, on r²SCAN+rVV10 structures that the learned potential PET-MAD searched, at 0 K with static nuclei. One-shot HSE06 is HSE06's energy and levels on r²SCAN+rVV10's orbitals, without self-consistency. It hasn't been checked against measurements. A search with twice the effort, from another seed, found a lower form, by over 0.02 J/m², in 0 of 40 bare films that keep their phase. The largest gain was 0.00 J/m², or 0% of their mean surface energy. The records give the forms so found, but a film with no such start may have missed as much."}, {"for": ["1 × (H2O taken up) on each face", "2 × (H2O taken up) on each face"], "about": "Single points, in VASP unless another code is named, on r²SCAN+rVV10 structures that the learned potential PET-MAD searched, at 0 K with static nuclei. One-shot HSE06 is HSE06's energy and levels on r²SCAN+rVV10's orbitals, without self-consistency. It hasn't been checked against measurements. A search with twice the effort, from another seed, found a lower form, by over 0.02 J/m², in 3 of 34 films with an ending or moved ions that keep their phase. The largest gain was 0.09 J/m², or 8% of their mean surface energy. The records give the forms so found, but a film with no such start may have missed as much."}], "members": [{"member": "bare", "note": "It has left its phase, as it was cut. ZrO2's free Pbcn crystal isn't quite a minimum in r²SCAN+rVV10. "}, {"member": "1 × (H2O taken up) on each face", "note": "A film that we count as having left this phase is 0.21 J/m² lower in r²SCAN+rVV10. ZrO2's free Pbcn crystal isn't quite a minimum in r²SCAN+rVV10. Any faces with which it leaves its phase are passed over, so its faces needn't be those that it has at other thicknesses.", "r²SCAN+rVV10": -0.74}, {"member": "2 × (H2O taken up) on each face", "note": "A film that we count as having left this phase is 0.21 J/m² lower in r²SCAN+rVV10. ZrO2's free Pbcn crystal isn't quite a minimum in r²SCAN+rVV10. Any faces with which it leaves its phase are passed over, so its faces needn't be those that it has at other thicknesses.", "r²SCAN+rVV10": 0.23}]}, {"quantity": "the mean surface energy of its two faces, against free H2O at 0 K, in J/m²", "methods_and_checks": ["Single points, in VASP unless another code is named, on r²SCAN+rVV10 structures that the learned potential PET-MAD searched, at 0 K with static nuclei. One-shot HSE06 is HSE06's energy and levels on r²SCAN+rVV10's orbitals, without self-consistency. r²SCAN+rVV10's adsorption energies of water, with no vibrations, against 10 heats measured on oxides' powders: 39% off on average (our mark is 25%), and 10 are too large in size; the changes between them are 59% off (mark 50%), and 26 of 33 go the right way. This missed our marks. r²SCAN+rVV10's adsorption energies of water and ammonia, with no vibrations, against 6 from thermal desorption off single faces of TiO2 and MgO: 24% off on average (our mark is 25%), and 5 are too large in size; the changes between them are 40% off (mark 50%), and 6 of 6 go the right way. This met our marks. r²SCAN+rVV10's surface energies with water, against 7 measured on powders: 62% off on average (our mark is 25%), and 0 are too large in size; the changes between them are 92% off (mark 50%), and 13 of 17 go the right way. This missed our marks. A search with twice the effort, from another seed, found a lower form, by over 0.02 J/m², in 3 of 34 films with an ending or moved ions that keep their phase. The largest gain was 0.09 J/m², or 8% of their mean surface energy. The records give the forms so found, but a film with no such start may have missed as much."], "members": [{"member": "1 × (H2O taken up) on each face", "note": "A film that we count as having left this phase is 0.21 J/m² lower in r²SCAN+rVV10. ZrO2's free Pbcn crystal isn't quite a minimum in r²SCAN+rVV10. Any faces with which it leaves its phase are passed over, so its faces needn't be those that it has at other thicknesses.", "r²SCAN+rVV10": 0.889, "r²SCAN": 0.741, "PBEsol": 0.666, "LDA": 0.669, "one-shot HSE06": 0.684, "HSE06": 0.681}, {"member": "2 × (H2O taken up) on each face", "note": "A film that we count as having left this phase is 0.21 J/m² lower in r²SCAN+rVV10. ZrO2's free Pbcn crystal isn't quite a minimum in r²SCAN+rVV10. Any faces with which it leaves its phase are passed over, so its faces needn't be those that it has at other thicknesses.", "r²SCAN+rVV10": -0.211, "r²SCAN": -0.243, "PBEsol": -0.304, "LDA": -0.592, "one-shot HSE06": -0.13, "HSE06": -0.136}], "agreement": {"margin": 0.02, "all methods": {"on_each_member's_sign": {"agree": 2, "disagree": 0}, "on_each_pair's_order": {"agree": 1, "disagree": 0}}, "r²SCAN against r²SCAN+rVV10": {"on_each_member's_sign": {"agree": 2, "disagree": 0}, "on_each_pair's_order": {"agree": 1, "disagree": 0}, "mean_difference": -0.09, "mean_absolute_difference_as_percent_of_the_mean_size": 16.4, "mean_absolute_difference_in_changes_between_members_as_percent_of_their_mean_size": 10.5}, "PBEsol against r²SCAN+rVV10": {"on_each_member's_sign": {"agree": 2, "disagree": 0}, "on_each_pair's_order": {"agree": 1, "disagree": 0}, "mean_difference": -0.158, "mean_absolute_difference_as_percent_of_the_mean_size": 28.7, "mean_absolute_difference_in_changes_between_members_as_percent_of_their_mean_size": 11.8}, "LDA against r²SCAN+rVV10": {"on_each_member's_sign": {"agree": 2, "disagree": 0}, "on_each_pair's_order": {"agree": 1, "disagree": 0}, "mean_difference": -0.3, "mean_absolute_difference_as_percent_of_the_mean_size": 54.6, "mean_absolute_difference_in_changes_between_members_as_percent_of_their_mean_size": 14.6}, "one-shot HSE06 against r²SCAN+rVV10": {"on_each_member's_sign": {"agree": 2, "disagree": 0}, "on_each_pair's_order": {"agree": 1, "disagree": 0}, "mean_difference": -0.062, "mean_absolute_difference_as_percent_of_the_mean_size": 26.0, "mean_absolute_difference_in_changes_between_members_as_percent_of_their_mean_size": 26.0}, "HSE06 against r²SCAN+rVV10": {"on_each_member's_sign": {"agree": 2, "disagree": 0}, "on_each_pair's_order": {"agree": 1, "disagree": 0}, "mean_difference": -0.0665, "mean_absolute_difference_as_percent_of_the_mean_size": 25.7, "mean_absolute_difference_in_changes_between_members_as_percent_of_their_mean_size": 25.7}}}, {"quantity": "the film's energy over the compound's usual crystal, against free H2O at 0 K, in meV per cation", "methods_and_checks": ["Single points, in VASP unless another code is named, on r²SCAN+rVV10 structures that the learned potential PET-MAD searched, at 0 K with static nuclei. One-shot HSE06 is HSE06's energy and levels on r²SCAN+rVV10's orbitals, without self-consistency. r²SCAN+rVV10's adsorption energies of water, with no vibrations, against 10 heats measured on oxides' powders: 39% off on average (our mark is 25%), and 10 are too large in size; the changes between them are 59% off (mark 50%), and 26 of 33 go the right way. This missed our marks. r²SCAN+rVV10's adsorption energies of water and ammonia, with no vibrations, against 6 from thermal desorption off single faces of TiO2 and MgO: 24% off on average (our mark is 25%), and 5 are too large in size; the changes between them are 40% off (mark 50%), and 6 of 6 go the right way. This met our marks. r²SCAN+rVV10's surface energies with water, against 7 measured on powders: 62% off on average (our mark is 25%), and 0 are too large in size; the changes between them are 92% off (mark 50%), and 13 of 17 go the right way. This missed our marks. A search with twice the effort, from another seed, found a lower form, by over 0.02 J/m², in 3 of 34 films with an ending or moved ions that keep their phase. The largest gain was 0.09 J/m², or 8% of their mean surface energy. The records give the forms so found, but a film with no such start may have missed as much."], "members": [{"member": "1 × (H2O taken up) on each face", "note": "A film that we count as having left this phase is 0.21 J/m² lower in r²SCAN+rVV10. ZrO2's free Pbcn crystal isn't quite a minimum in r²SCAN+rVV10. Any faces with which it leaves its phase are passed over, so its faces needn't be those that it has at other thicknesses.", "r²SCAN+rVV10": 403.5, "r²SCAN": 343.6, "PBEsol": 355.2, "LDA": 394.5, "one-shot HSE06": 309.5, "HSE06": 312.3}, {"member": "2 × (H2O taken up) on each face", "note": "A film that we count as having left this phase is 0.21 J/m² lower in r²SCAN+rVV10. ZrO2's free Pbcn crystal isn't quite a minimum in r²SCAN+rVV10. Any faces with which it leaves its phase are passed over, so its faces needn't be those that it has at other thicknesses.", "r²SCAN+rVV10": 80.4, "r²SCAN": 54.7, "PBEsol": 70.3, "LDA": 24.1, "one-shot HSE06": 70.3, "HSE06": 72.1}], "agreement": {"margin": 3.0, "all methods": {"on_each_member's_sign": {"agree": 2, "disagree": 0}, "on_each_pair's_order": {"agree": 1, "disagree": 0}}, "r²SCAN against r²SCAN+rVV10": {"on_each_member's_sign": {"agree": 2, "disagree": 0}, "on_each_pair's_order": {"agree": 1, "disagree": 0}, "mean_difference": -42.8, "mean_absolute_difference_as_percent_of_the_mean_size": 17.7, "mean_absolute_difference_in_changes_between_members_as_percent_of_their_mean_size": 10.6}, "PBEsol against r²SCAN+rVV10": {"on_each_member's_sign": {"agree": 2, "disagree": 0}, "on_each_pair's_order": {"agree": 1, "disagree": 0}, "mean_difference": -29.2, "mean_absolute_difference_as_percent_of_the_mean_size": 12.1, "mean_absolute_difference_in_changes_between_members_as_percent_of_their_mean_size": 11.8}, "LDA against r²SCAN+rVV10": {"on_each_member's_sign": {"agree": 2, "disagree": 0}, "on_each_pair's_order": {"agree": 1, "disagree": 0}, "mean_difference": -32.7, "mean_absolute_difference_as_percent_of_the_mean_size": 13.5, "mean_absolute_difference_in_changes_between_members_as_percent_of_their_mean_size": 14.6}, "one-shot HSE06 against r²SCAN+rVV10": {"on_each_member's_sign": {"agree": 2, "disagree": 0}, "on_each_pair's_order": {"agree": 1, "disagree": 0}, "mean_difference": -52.1, "mean_absolute_difference_as_percent_of_the_mean_size": 21.5, "mean_absolute_difference_in_changes_between_members_as_percent_of_their_mean_size": 26.0}, "HSE06 against r²SCAN+rVV10": {"on_each_member's_sign": {"agree": 2, "disagree": 0}, "on_each_pair's_order": {"agree": 1, "disagree": 0}, "mean_difference": -49.8, "mean_absolute_difference_as_percent_of_the_mean_size": 20.6, "mean_absolute_difference_in_changes_between_members_as_percent_of_their_mean_size": 25.7}}}]}